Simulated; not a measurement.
{"formula": "CaAu", "space_group": "Cmcm", "property": "surface energy and work function", "of": {"face": "(0 1 0)", "termination": "Ca, with Au at 0.66 Å beneath it as cut"}, "method": {"name": "r²SCAN on a slab", "program": "dft", "known_error": "In our r²SCAN tests, work functions were 0.2 eV too low on average and up to 0.7 (37 faces of 16 crystals), and five elements' mean surface energies within 21% of measurement; compounds' are untested."}, "notes": ["The surface stress is rough: in our test on one face of a metal, it went from 0.8 to 1.9 N/m with the mesh and the thickness.", "The cut breaks 10.9 Ca–Au (3.09 Å) bonds per nm², for the two new faces together.", "The slab is bare and stoichiometric. A learned potential (PET-OMat) chose its cut and starting positions, from which r²SCAN relaxed it. A reconstruction may have been missed, and no other thickness was tried.", "The values leave out spin–orbit coupling."], "structure": {"cell": {"a": 3.99, "b": 11.037, "c": 4.58}, "sites": [["Ca", "4c", 0, 0.14, 0.25], ["Au", "4c", 0, 0.4197, 0.25]], "relaxed_in": "r²SCAN", "starting_structure": "a calculated one from the Materials Project", "slab": {"atoms": 12, "thickness_A": 16.6, "surface_cell": {"a": 3.99, "b": 4.58, "gamma": 90.0}}}, "values": {"surface_energy_J_per_m2": 0.62, "work_function_eV": 2.62, "tensile_surface_stress_averaged_over_directions_N_per_m": 0.6, "outer_atoms_move_out_from_slab_middle_A": {"Ca": -0.06}}, "ground_state": {"method": "r²SCAN", "program": "dft", "energy_above_hull_meV_per_atom": 0, "magnetic_order": "none"}, "run_times": {"this_property": ["The learned potential PET-OMat, first guess at the structure, which DFT may not use (4 atoms): 10 s on 4 vCPUs (Intel Xeon).", "The learned potential PET-OMat, screening and relaxations of candidate slabs, 3 runs (at most 112 atoms): from 19 s (1 face) to 75 s (13 faces) on 16 vCPUs, summing to 1.9 min.", "r²SCAN relaxation in a fixed cell (12 atoms, 80 k-points, cell with vacuum, 4 steps): 65 s on 4 vCPUs (Intel Xeon Platinum 8488C).", "r²SCAN single point (12 atoms, 168 k-points, cell with vacuum): 11 s on 16 vCPUs (AMD EPYC).", "r²SCAN single point (4 atoms, 2,016 k-points): 56 s on 4 vCPUs (Intel Xeon Platinum 8488C).", "r²SCAN relaxation in a fixed cell, 3 runs (cell with vacuum, 4 steps): from 19 s (12 atoms, 100 k-points) to 24 s (16 atoms, 56 k-points) on 16 vCPUs (AMD EPYC), summing to 65 s.", "r²SCAN single point, 3 runs (cell with vacuum): from 22 s (12 atoms, 196 k-points) to 35 s (16 atoms, 120 k-points) on 16 vCPUs (AMD EPYC), summing to 88 s.", "r²SCAN single point, 2 runs (4 atoms): 29 s (2,940 k-points) and 39 s (2,160 k-points) on 4 vCPUs (AMD EPYC).", "Together these used 88 vCPU-minutes.", "These runs were for 4 cuts of its faces together."]}}